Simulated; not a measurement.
{"formula": "Ag2In2Te3S", "space_group": "C2", "property": "point defect", "of": {"defect": "In on Ag's site"}, "method": {"name": "r²SCAN+rVV10 supercell at one k-point, searched from several starting structures in PBEsol, corrected for its size, and set against HSE06's band edges", "program": "VASP 6.6.1, with our DFT code for the band edges and the permittivity, and pydefect 0.10.1 for the correction", "known_error": "This sort of defect wasn't checked systematically, but donors' levels deeper than 0.1 eV were 0.4 eV from measured ones on average, and anion vacancies' 0.6 eV; formation energies were 0.5 eV off for Schottky and Frenkel pairs, nearly all in halides, and a like calculation of neutral oxygen vacancies was 0.8 eV off."}, "notes": ["Charges from +2 to 0 were calculated, in a supercell of 48 atoms whose images lie 11.8 Å apart. There, at one mean-value k-point, away from Γ, VASP relaxed ten defect structures with PBEsol, and then, with r²SCAN+rVV10, the best at each charge that the defect held. A relaxation stops, often at its first step in the second functional, once it is predicted to gain under 4 meV more in the first or 8 meV in the second, and that gain is counted. One that runs out of steps may have up to 50 meV left. The size correction (after Kumagai and Oba) uses a static permittivity of 11.6 to 12.4 by axis.", "Only the nearest neighbours are listed, so longer bonds may be left out.", "The remaining notes are on the crystal's structure and ground state.", "r²SCAN+rVV10 puts Cu's and Ag's filled d levels too high, so such a compound's gap is typically 0.6 to 1.1 eV too narrow, and can close.", "With spin–orbit coupling a gap in r²SCAN+rVV10 is usually too narrow, so it needn't be nearer the real one than the gap without."], "caution": "Some of these results are doubtful; see the notes after them.", "values": {"host_band_gap_eV": 1.06, "stable_charges": [2, 0], "further_charges_may_be_stable": true, "transition_levels": [{"charges": "+2/0", "above_valence_band_eV": 0.84, "below_conduction_band_eV": 0.22}], "formation_energy_with_fermi_level_at_valence_band_top_eV": {"+2": -0.27, "+1": 0.61, "0": 1.41}, "formation_energy_with_fermi_level_in_mid_gap_eV": 0.8, "growth_for_these_energies": {"favours_the_defect": "most", "chemical_potentials_from_elements_at_0_K_eV": {"In": -0.81, "Ag": 0.0}, "in_equilibrium_with": ["the phases into which the crystal would decompose, in its place", "elemental Ag", "solid Ag₂Te from the Materials Project", "solid AgInTe₂ from the Materials Project"]}, "opposite_growth": {"chemical_potentials_from_elements_at_0_K_eV": {"In": -1.18, "Ag": -0.12}, "in_equilibrium_with": ["the phases into which the crystal would decompose, in its place", "elemental Te", "solid Ag₂Te from the Materials Project", "solid AgInTe₂ from the Materials Project"], "adds_to_formation_energy_eV": 0.24}, "capture_of_a_carrier": {"charge_before": 0, "captures": "hole", "zero_phonon_line_eV": 0.8, "relaxation_energy_eV": 0.29, "mean_phonon_energy_meV": 14, "huang_rhys_factor": null, "classical_barrier_to_nonradiative_capture_eV": 0.22, "emission_peak_if_radiative_eV": 0.51, "emission_width_at_300_K_eV": 0.29}}, "structure": {"cell": {"a": 13.753, "b": 6.366, "c": 6.272, "beta": 116.12}, "sites": [["Ag", "4c", 0.1113, 0, 0.8247], ["In", "4c", 0.1216, 0.4691, 0.3816], ["Te", "2a", 0, 0.735, 0], ["Te", "4c", 0.248, 0.2225, 0.2353], ["S", "2b", 0, 0.2532, 0.5]], "relaxed_in": "r²SCAN+rVV10", "starting_structure": "a calculated one, made by putting other elements into a structure from the Materials Project or the Crystallography Open Database and relaxing it with the learned potential PET-OMat"}, "ground_state": {"method": "r²SCAN+rVV10", "program": "our DFT code", "energy_above_hull_meV_per_atom": 22, "magnetic_order": "none"}, "notes_on_the_results": {"notes": ["Aligned by the mean electrostatic potential, HSE06's valence-band top lies 0.29 eV below r²SCAN+rVV10's, and its conduction-band bottom 0.18 eV above r²SCAN+rVV10's, whose gap is 0.59 eV with the supercell's settings. These values leave out spin–orbit coupling, which narrows the ground state's gap by 0.11 eV. Unless it is said below, a deep level stays put while those edges move, so its depth changes by that edge's shift.", "The level (+2/0) takes more than one electron at once, but there the charge +1 lies 0.04 eV higher, so near that a negative U isn't shown.", "At a charge of +2, it has 1 S at 2.55 Å and 3 Te at 2.79 Å, where Ag had 1 S at 2.52 Å and 3 Te at 2.77 to 2.81 Å. At a charge of 0, it has 1 S at 2.79 Å, 1 Ag at 2.92 Å and 3 Te at 3.05 to 3.44 Å, where Ag had 1 S at 2.52 Å and 3 Te at 2.77 to 2.81 Å, and lies 1.0 Å off the site.", "These energies put the crystal 22 meV per atom above its competing phases of other formulas, which is within the functional's error, so it is taken as level with them, which narrows the chemical potentials' range or fixes them.", "At a charge of 0 the defect can capture a hole from the valence-band top, which frees 0.80 eV. The atoms then move, by 11.8 amu^½ Å in mass-weighted distance, and give 0.29 eV to phonons, so the emission peaks at 0.51 eV. By the forces that set off that motion, the phonons' mean energy is 14 meV, and so the Huang–Rhys factor is 21. That makes the band 0.15 eV wide at half its height in the cold, and 0.29 eV at 300 K. The two states' parabolas cross 0.22 eV up, which is the classical barrier to capture without light. Any error in HSE06's gap passes into these energies. This capture is at the level (+1/0), 0.80 eV above the valence-band top and 0.26 eV below the conduction-band bottom. That isn't among the levels above, since the state at a charge of +1 misses being stable by 0.04 eV where it comes nearest. In that state, with one unpaired electron and 53% of the atoms' spin on one In, one S and one Te, it has 1 S at 2.65 Å and 3 Te at 2.93 Å, where Ag had 1 S at 2.52 Å and 3 Te at 2.77 to 2.81 Å. Stiff modes rule the phonons' mean energy, and far softer ones the atoms' motion, so that Huang–Rhys factor can't be trusted. In our tests in GaN, this method's emission peaks were 0.15 to 0.9 eV too low.", "No run was made at a negative charge, since the search stops where PBEsol shows no level of the defect's own for more electrons, so such a state isn't ruled out.", "With the Fermi level less than 0.13 eV above the valence-band top its energy is below zero, so it would form until it had pushed the Fermi level back."]}, "run_times": {"this_property": ["Our DFT code, r²SCAN single point, 2 runs (8 atoms): 9 s (36 k-points) and 50 s (147 k-points) on 4 vCPUs.", "Our DFT code, r²SCAN single point with band energies, 3 runs (8 atoms): from 18 s (96 k-points, bands at 5 k-points) to 88 s (96 k-points, bands at 141 k-points) on 4 vCPUs, summing to 2.1 min.", "Our DFT code, HSE06 single point with band energies (8 atoms, 60 k-points, bands at 1 k-point): 2.1 min on 16 vCPUs (AMD EPYC).", "Our DFT code, HSE06 single point (8 atoms, 60 k-points): 2.0 min on 16 vCPUs (AMD EPYC).", "Our DFT code, r²SCAN DFPT Γ-point phonons, permittivity and Born charges with their ground state (8 atoms, 147 k-points, further k-points of its own for the field's response): 9.1 min on 4 vCPUs (Intel Xeon 6975P-C).", "pydefect, finite-size charge corrections, 11 runs: 2 to 3 s each on 4 vCPUs, summing to 29 s.", "Its runs, timed or not, include those on the perfect crystal, and any on an element, but not those behind its hull of competing phases."]}}